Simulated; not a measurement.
{"formula": "FeCrV2O8", "space_group": "C2/m", "property": "infrared spectrum", "method": {"name": "r²SCAN+U (U = 2.5 eV on Fe, 1 eV on Cr and 1 eV on V), from the harmonic vibrations at Γ and the Born charges, with those charges from Berry phases, and with the electronic permittivity in HSE06", "program": "dft", "known_error": "In our tests of r²SCAN on 200 measured infrared and Raman lines of 41 crystals, half of the frequencies were within 1.6% and nine in ten within 7%, soft ones worst, but no intensity was compared with a measurement; none of those tests was on a magnet."}, "notes": ["In our tests HSE06's electronic permittivity was 5% below the measured one in MnO, and 7 to 25% below PBEsol+U's in four oxides.", "By symmetry, the optical modes are 19Ag + 17Bg, seen in Raman spectra alone; and 14Au + 19Bu, seen in infrared spectra alone.", "Only a few kinds of bond are examined in naming a mode's motion, so it may also stretch others.", "The magnetic order has less symmetry than the atoms, and the modes are averaged over its domains, so any splitting that it causes is left out.", "The lines are at their harmonic, transverse frequencies. Stability away from Γ wasn't calculated. Intensities are areas, averaged over directions and for a mole of the formula as it's written. A relative one has the largest as 100, and is null where symmetry forbids the line. Brackets give the direction of the field that is absorbed. Only the main shares of the kinetic energy are given.", "The remaining notes are on the crystal's structure and ground state.", "In our tests on oxides, the gap in r²SCAN with a U missed measured ones by 0.5 eV on average, and was about as often too wide as too narrow.", "r²SCAN+U can choose the wrong magnetic order, or give one to a crystal that really has none."], "caution": "Some of these results are doubtful; see the notes after them.", "values": {"infrared_active_lines": 33, "strongest_line_cm-1": 624, "its_intensity_km_per_mol": 2757, "total_intensity_km_per_mol": 14543, "highest_polar_longitudinal_frequency_cm-1": 1049, "lines": [{"frequency_cm-1": 75, "symmetry": "Bg", "relative_intensity": null, "raman_active": true, "kinetic_energy": "O 54%, Fe 21%"}, {"frequency_cm-1": 103, "symmetry": "Bg", "relative_intensity": null, "raman_active": true, "kinetic_energy": "O 62%, V 21%, Fe 17%"}, {"frequency_cm-1": 113, "symmetry": "Bg", "relative_intensity": null, "raman_active": true, "kinetic_energy": "O 74%", "motion": "turns VO₄ groups"}, {"frequency_cm-1": 114, "symmetry": "Bu (⊥ b)", "relative_intensity": 0, "raman_active": false, "kinetic_energy": "O 35%, V 31%, Fe 22%", "motion": "shifts VO₄ groups"}, {"frequency_cm-1": 120, "symmetry": "Ag", "relative_intensity": null, "raman_active": true, "kinetic_energy": "O 47%, V 35%, Cr 16%", "motion": "shifts VO₄ groups"}, {"frequency_cm-1": 122, "symmetry": "Au (∥ b)", "relative_intensity": 0, "raman_active": false, "kinetic_energy": "O 39%, V 35%, Fe 15%", "motion": "shifts VO₄ groups"}, {"frequency_cm-1": 137, "symmetry": "Bg", "relative_intensity": null, "raman_active": true, "kinetic_energy": "O 58%, Fe 28%"}, {"frequency_cm-1": 140, "symmetry": "Ag", "relative_intensity": null, "raman_active": true, "kinetic_energy": "O 42%, Cr 26%, V 24%"}, {"frequency_cm-1": 147, "symmetry": "Au (∥ b)", "relative_intensity": 0, "raman_active": false, "kinetic_energy": "O 95%", "motion": "turns VO₄ groups"}, {"frequency_cm-1": 167, "symmetry": "Bg", "relative_intensity": null, "raman_active": true, "kinetic_energy": "O 68%, V 26%"}, {"frequency_cm-1": 172, "symmetry": "Bg", "relative_intensity": null, "raman_active": true, "kinetic_energy": "O 40%, V 22%, Cr 21%"}, {"frequency_cm-1": 175, "symmetry": "Bu (⊥ b)", "relative_intensity": 2, "raman_active": false, "kinetic_energy": "O 78%, V 17%"}, {"frequency_cm-1": 196, "symmetry": "Ag", "relative_intensity": null, "raman_active": true, "kinetic_energy": "O 51%, Fe 31%"}, {"frequency_cm-1": 199, "symmetry": "Bu (⊥ b)", "relative_intensity": 5, "raman_active": false, "kinetic_energy": "Fe 49%, O 24%, V 17%"}, {"frequency_cm-1": 201, "symmetry": "Ag", "relative_intensity": null, "raman_active": true, "kinetic_energy": "V 46%, O 32%"}, {"frequency_cm-1": 210, "symmetry": "Bg", "relative_intensity": null, "raman_active": true, "kinetic_energy": "O 60%, Fe 33%"}, {"frequency_cm-1": 218, "symmetry": "Au (∥ b)", "relative_intensity": 13, "raman_active": false, "kinetic_energy": "O 58%, Fe 40%"}, {"frequency_cm-1": 228, "symmetry": "Au (∥ b)", "relative_intensity": 1, "raman_active": false, "kinetic_energy": "O 91%", "motion": "turns VO₄ groups"}, {"frequency_cm-1": 239, "symmetry": "Ag", "relative_intensity": null, "raman_active": true, "kinetic_energy": "O 77%"}, {"frequency_cm-1": 244, "symmetry": "Bu (⊥ b)", "relative_intensity": 6, "raman_active": false, "kinetic_energy": "O 77%"}, {"frequency_cm-1": 255, "symmetry": "Bu (⊥ b)", "relative_intensity": 2, "raman_active": false, "kinetic_energy": "O 66%, V 18%"}, {"frequency_cm-1": 265, "symmetry": "Bu (⊥ b)", "relative_intensity": 3, "raman_active": false, "kinetic_energy": "O 77%"}, {"frequency_cm-1": 279, "symmetry": "Bg", "relative_intensity": null, "raman_active": true, "kinetic_energy": "O 73%, Fe 21%"}, {"frequency_cm-1": 283, "symmetry": "Au (∥ b)", "relative_intensity": 1, "raman_active": false, "kinetic_energy": "O 90%", "motion": "bends VO₄ groups"}, {"frequency_cm-1": 292, "symmetry": "Ag", "relative_intensity": null, "raman_active": true, "kinetic_energy": "O 76%", "motion": "bends VO₄ groups"}, {"frequency_cm-1": 307, "symmetry": "Au (∥ b)", "relative_intensity": 0, "raman_active": false, "kinetic_energy": "O 91%", "motion": "bends VO₄ groups"}, {"frequency_cm-1": 316, "symmetry": "Bu (⊥ b)", "relative_intensity": 3, "raman_active": false, "kinetic_energy": "O 42%, Fe 30%, V 26%", "motion": "stretches Fe–O"}, {"frequency_cm-1": 325, "symmetry": "Bu (⊥ b)", "relative_intensity": 19, "raman_active": false, "kinetic_energy": "O 76%", "motion": "bends VO₄ groups"}, {"frequency_cm-1": 329, "symmetry": "Bg", "relative_intensity": null, "raman_active": true, "kinetic_energy": "O 69%", "motion": "stretches Fe–O"}, {"frequency_cm-1": 338, "symmetry": "Au (∥ b)", "relative_intensity": 17, "raman_active": false, "kinetic_energy": "O 80%", "motion": "stretches Fe–O"}, {"frequency_cm-1": 339, "symmetry": "Ag", "relative_intensity": null, "raman_active": true, "kinetic_energy": "O 47%, Cr 37%"}, {"frequency_cm-1": 340, "symmetry": "Bg", "relative_intensity": null, "raman_active": true, "kinetic_energy": "O 71%", "motion": "bends VO₄ groups"}, {"frequency_cm-1": 344, "symmetry": "Au (∥ b)", "relative_intensity": 7, "raman_active": false, "kinetic_energy": "Cr 57%, O 29%", "motion": "stretches Cr–O"}, {"frequency_cm-1": 354, "symmetry": "Bg", "relative_intensity": null, "raman_active": true, "kinetic_energy": "O 48%, V 24%, Cr 20%"}, {"frequency_cm-1": 354, "symmetry": "Bu (⊥ b)", "relative_intensity": 12, "raman_active": false, "kinetic_energy": "O 50%, Cr 40%", "motion": "stretches Cr–O"}, {"frequency_cm-1": 356, "symmetry": "Ag", "relative_intensity": null, "raman_active": true, "kinetic_energy": "Fe 37%, O 36%, V 26%", "motion": "stretches Fe–O"}, {"frequency_cm-1": 359, "symmetry": "Bu (⊥ b)", "relative_intensity": 7, "raman_active": false, "kinetic_energy": "O 58%, V 25%"}, {"frequency_cm-1": 366, "symmetry": "Ag", "relative_intensity": null, "raman_active": true, "kinetic_energy": "O 90%", "motion": "bends VO₄ groups"}, {"frequency_cm-1": 379, "symmetry": "Ag", "relative_intensity": null, "raman_active": true, "kinetic_energy": "O 85%", "motion": "bends VO₄ groups"}, {"frequency_cm-1": 380, "symmetry": "Au (∥ b)", "relative_intensity": 6, "raman_active": false, "kinetic_energy": "O 89%", "motion": "bends VO₄ groups"}, {"frequency_cm-1": 392, "symmetry": "Bu (⊥ b)", "relative_intensity": 18, "raman_active": false, "kinetic_energy": "O 43%, Cr 38%, V 16%", "motion": "stretches Cr–O"}, {"frequency_cm-1": 394, "symmetry": "Ag", "relative_intensity": null, "raman_active": true, "kinetic_energy": "O 59%, Cr 30%", "motion": "stretches Cr–O"}, {"frequency_cm-1": 411, "symmetry": "Bg", "relative_intensity": null, "raman_active": true, "kinetic_energy": "O 76%", "motion": "bends VO₄ groups"}, {"frequency_cm-1": 413, "symmetry": "Ag", "relative_intensity": null, "raman_active": true, "kinetic_energy": "O 70%, V 16%", "motion": "bends VO₄ groups"}, {"frequency_cm-1": 418, "symmetry": "Bg", "relative_intensity": null, "raman_active": true, "kinetic_energy": "O 55%, V 21%, Cr 19%", "motion": "bends VO₄ groups"}, {"frequency_cm-1": 418, "symmetry": "Bu (⊥ b)", "relative_intensity": 7, "raman_active": false, "kinetic_energy": "O 59%, V 26%", "motion": "bends VO₄ groups"}, {"frequency_cm-1": 427, "symmetry": "Bu (⊥ b)", "relative_intensity": 5, "raman_active": false, "kinetic_energy": "O 73%, V 19%", "motion": "bends VO₄ groups"}, {"frequency_cm-1": 431, "symmetry": "Au (∥ b)", "relative_intensity": 0, "raman_active": false, "kinetic_energy": "O 70%, V 22%", "motion": "bends VO₄ groups"}, {"frequency_cm-1": 447, "symmetry": "Ag", "relative_intensity": null, "raman_active": true, "kinetic_energy": "O 85%", "motion": "bends VO₄ groups"}, {"frequency_cm-1": 464, "symmetry": "Bg", "relative_intensity": null, "raman_active": true, "kinetic_energy": "O 91%", "motion": "bends VO₄ groups"}, {"frequency_cm-1": 477, "symmetry": "Au (∥ b)", "relative_intensity": 27, "raman_active": false, "kinetic_energy": "O 85%", "motion": "bends VO₄ groups"}, {"frequency_cm-1": 489, "symmetry": "Bu (⊥ b)", "relative_intensity": 33, "raman_active": false, "kinetic_energy": "O 86%", "motion": "bends VO₄ groups"}, {"frequency_cm-1": 504, "symmetry": "Ag", "relative_intensity": null, "raman_active": true, "kinetic_energy": "O 89%", "motion": "bends VO₄ groups"}, {"frequency_cm-1": 624, "symmetry": "Bu (⊥ b)", "relative_intensity": 100, "raman_active": false, "kinetic_energy": "O 65%, V 34%", "motion": "stretches V–O antisymmetrically"}, {"frequency_cm-1": 664, "symmetry": "Bg", "relative_intensity": null, "raman_active": true, "kinetic_energy": "O 69%, V 31%", "motion": "stretches V–O antisymmetrically"}, {"frequency_cm-1": 669, "symmetry": "Ag", "relative_intensity": null, "raman_active": true, "kinetic_energy": "O 74%, V 25%", "motion": "stretches V–O antisymmetrically"}, {"frequency_cm-1": 719, "symmetry": "Bu (⊥ b)", "relative_intensity": 16, "raman_active": false, "kinetic_energy": "O 74%, V 25%", "motion": "stretches V–O antisymmetrically"}, {"frequency_cm-1": 721, "symmetry": "Au (∥ b)", "relative_intensity": 15, "raman_active": false, "kinetic_energy": "O 79%, V 21%", "motion": "stretches V–O"}, {"frequency_cm-1": 762, "symmetry": "Ag", "relative_intensity": null, "raman_active": true, "kinetic_energy": "O 79%, V 20%", "motion": "stretches V–O antisymmetrically"}, {"frequency_cm-1": 826, "symmetry": "Bg", "relative_intensity": null, "raman_active": true, "kinetic_energy": "O 66%, V 34%", "motion": "stretches V–O antisymmetrically"}, {"frequency_cm-1": 864, "symmetry": "Bu (⊥ b)", "relative_intensity": 39, "raman_active": false, "kinetic_energy": "O 70%, V 30%", "motion": "stretches V–O antisymmetrically"}, {"frequency_cm-1": 868, "symmetry": "Bg", "relative_intensity": null, "raman_active": true, "kinetic_energy": "O 67%, V 33%", "motion": "stretches V–O antisymmetrically"}, {"frequency_cm-1": 900, "symmetry": "Ag", "relative_intensity": null, "raman_active": true, "kinetic_energy": "O 76%, V 24%", "motion": "stretches V–O antisymmetrically"}, {"frequency_cm-1": 911, "symmetry": "Au (∥ b)", "relative_intensity": 0, "raman_active": false, "kinetic_energy": "O 90%", "motion": "stretches V–O"}, {"frequency_cm-1": 928, "symmetry": "Ag", "relative_intensity": null, "raman_active": true, "kinetic_energy": "O 91%", "motion": "stretches V–O"}, {"frequency_cm-1": 934, "symmetry": "Bu (⊥ b)", "relative_intensity": 55, "raman_active": false, "kinetic_energy": "O 75%, V 25%", "motion": "stretches V–O antisymmetrically"}, {"frequency_cm-1": 937, "symmetry": "Au (∥ b)", "relative_intensity": 86, "raman_active": false, "kinetic_energy": "O 77%, V 23%", "motion": "stretches V–O antisymmetrically"}, {"frequency_cm-1": 945, "symmetry": "Bu (⊥ b)", "relative_intensity": 21, "raman_active": false, "kinetic_energy": "O 96%", "motion": "stretches V–O"}, {"frequency_cm-1": 958, "symmetry": "Ag", "relative_intensity": null, "raman_active": true, "kinetic_energy": "O 96%", "motion": "stretches V–O"}]}, "structure": {"cell": {"a": 9.835, "b": 8.968, "c": 6.816, "beta": 107.23}, "sites": [["Fe", "4g", 0, 0.1866, 0], ["Cr", "4i", 0.2029, 0, 0.3583], ["V", "4h", 0, 0.2523, 0.5], ["V", "4i", 0.2719, 0, 0.8994], ["O", "4i", 0.1415, 0, 0.0428], ["O", "4i", 0.2073, 0, 0.6411], ["O", "8j", 0.0455, 0.1516, 0.3024], ["O", "8j", 0.1364, 0.3429, 0.0251], ["O", "8j", 0.1446, 0.3537, 0.6084]], "relaxed_in": "r²SCAN+U (U = 2.5 eV on Fe, 1 eV on Cr and 1 eV on V)", "starting_structure": "a calculated one from the Open Quantum Materials Database"}, "ground_state": {"method": "r²SCAN+U", "program": "dft", "energy_above_hull_meV_per_atom": 15, "magnetic_order": "antiferromagnetic"}, "notes_on_the_results": {"notes": ["The second strongest line, at 937 cm⁻¹, is 86% as strong as the strongest, so a small error could make them change places.", "The Born charges, as means over directions and each element's atoms, are 4.67 for Fe, 4.06 for Cr, 4.33 for V and −2.17 for O. A line's dipole needn't follow from the mean Born charges, since their principal values run from 3.72 to 5.37 for V and from −4.47 to −0.68 for O."]}, "run_times": {"this_property": ["r²SCAN+U finite-difference Γ-point phonons with their ground state (48 atoms, 30 k-points, spin-polarised): 88 min on 16 vCPUs (Intel Xeon).", "r²SCAN+U single point with Berry-phase polarisation, 73 runs (48 atoms, 75 k-points, spin-polarised): 75 s to 5.2 min each on 16 vCPUs, summing to 4.0 h.", "HSE06 single point (48 atoms, 12 k-points, spin-polarised): 2.3 min on 16 vCPUs (Intel Xeon).", "HSE06 DFPT permittivity and Born charges with their ground state (48 atoms, 12 k-points, further k-points of its own for the field's response, spin-polarised): 22 min on 32 vCPUs (Intel Xeon).", "Together these used 100 vCPU-hours."]}}